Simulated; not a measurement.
{"formula": "K2Ni(SO4)2·6H2O", "space_group": "P2_1/c", "property": "surface energy and band edges", "of": {"face": "(1 0 -2)", "termination": "half a plane of H, with half a plane of H at 0.29 Å and H at 0.49 Å beneath it as cut"}, "method": {"name": "r²SCAN+U (U = 2.4 eV on Ni) on a slab, with HSE06 for the band edges that are marked so", "program": "dft", "known_error": "Magnets with a gap are untested, and on ten faces of other crystals ionisation energies were on average 0.8 eV too low in r²SCAN and 0.4 eV off in HSE06, and up to 1.7 and 1.1 too low. No slab in those tests had a U."}, "notes": ["The slab was started in the crystal's magnetic order, and no other was tried at the face.", "The band edges are the crystal's own, and leave out the face's states in the gap.", "The moments are sizes, for each element's outermost atoms, however deep those lie. Each is within a sphere whose radius is about 0.4 of its atom's shortest bond, so a change in that bond at the face changes the value by that alone.", "The cut isn't flat, but goes round some atoms.", "The cut breaks 7.5 K–O (2.86 to 2.93 Å) bonds per nm², besides 7.5 H···O (1.67 to 1.82 Å) hydrogen bonds, for the two new faces together.", "With a U, the d or f electrons at a face may have several states, and no other was sought.", "The slab is bare and stoichiometric. A learned potential (PET-OMat) chose its cut and starting positions, from which r²SCAN+U relaxed it, with its middle held. A reconstruction may have been missed.", "The remaining notes are on the crystal's structure and ground state.", "In our tests on oxides of divalent Mn or Ni, the gap in r²SCAN with a U was mostly too narrow, by up to 1.8 eV.", "r²SCAN+U can choose the wrong magnetic order, or give one to a crystal that really has none."], "caution": "Some of these results are doubtful; see the notes after them.", "structure": {"cell": {"a": 6.13, "b": 12.103, "c": 8.922, "beta": 104.7}, "sites": [["K", "4e", 0.3448, 0.157, 0.6357], ["Ni", "2a", 0, 0, 0], ["H", "4e", 0.0012, 0.6893, 0.6398], ["H", "4e", 0.0728, 0.5992, 0.7691], ["H", "4e", 0.0886, 0.123, 0.2518], ["H", "4e", 0.3182, 0.0863, 0.2174], ["H", "4e", 0.3407, 0.5572, 0.4012], ["H", "4e", 0.3293, 0.6448, 0.5279], ["S", "4e", 0.2768, 0.633, 0.0874], ["O", "4e", 0.0351, 0.1144, 0.8317], ["O", "4e", 0.0536, 0.6713, 0.1047], ["O", "4e", 0.1645, 0.1118, 0.1687], ["O", "4e", 0.2497, 0.5714, 0.9411], ["O", "4e", 0.3016, 0.5664, 0.5005], ["O", "4e", 0.3845, 0.5593, 0.2185], ["O", "4e", 0.4268, 0.7298, 0.0895]], "relaxed_in": "r²SCAN+U (U = 2.4 eV on Ni)", "starting_structure": "a measured one from the Crystallography Open Database", "slab": {"atoms": 310, "thickness_A": 20.0, "surface_cell": {"a": 12.1, "b": 13.21, "gamma": 90.0}}}, "values": {"surface_energy_J_per_m2": 0.27, "ionisation_energy_eV": 6.33, "electron_affinity_eV": 1.39, "ionisation_energy_hse06_eV": 7.16, "electron_affinity_hse06_eV": 0.85, "gap_at_face_eV": 4.73, "empty_surface_states_below_conduction_bottom_eV": 0.21, "tensile_surface_stress_averaged_over_directions_N_per_m": 0.4, "outer_atoms_move_out_from_slab_middle_A": {"H": -0.79}, "moment_within_spheres_of_topmost_atoms_μB": {"Ni": 1.73}, "their_moment_within_spheres_in_the_crystal_μB": {"Ni": 1.73}}, "ground_state": {"method": "r²SCAN+U", "program": "dft", "energy_above_hull_meV_per_atom": 0, "magnetic_order": "ferromagnetic", "kind_of_order_is_decided_in_this_method": false}, "notes_on_the_results": {"notes": ["Relaxing moves H atoms by up to 1.4 Å, so the values are of a face that has rearranged, and may no longer end as it was cut.", "The remaining notes are on the crystal's structure and ground state.", "The magnetic order is undecided, since the lowest states are too close to rank with confidence."]}, "run_times": {"this_property": ["The learned potential PET-OMat, first guess at the structure, which DFT may not use (62 atoms): 11 s on 4 vCPUs (Intel Xeon).", "The learned potential PET-OMat, screening and relaxations of candidate slabs, 5 runs: from 9 s (at most 96 atoms) to 32 min (at most 200 atoms, 13 faces) on 16 vCPUs (AMD EPYC), summing to 43 min.", "r²SCAN+U relaxation in a fixed cell, 6 runs (spin-polarised, cell with vacuum): from 55 s (62 atoms, 6 k-points, 11 steps) to 26 min (310 atoms, 4 k-points, 7 steps) on 16 vCPUs, summing to 52 min.", "r²SCAN+U single point, 12 runs (spin-polarised): from 11 s (62 atoms, 4 k-points, cell with vacuum) to 7.0 min (186 atoms, 4 k-points, cell with vacuum) on 16 vCPUs, summing to 18 min.", "r²SCAN+U single point with band energies, 5 runs (spin-polarised): from 10 s (62 atoms, 12 k-points, bands at 1 k-point) to 17 min (310 atoms, 4 k-points, bands at 12 k-points, cell with vacuum) on 16 vCPUs, summing to 30 min.", "HSE06 single point with band energies (62 atoms, 12 k-points, bands at 2 k-points, spin-polarised): 34 s on 32 vCPUs (AMD EPYC).", "HSE06 single point, 3 runs (spin-polarised, cell with vacuum): from 55 s (62 atoms, 4 k-points) to 2.0 min (186 atoms, 1 k-point) on 16 vCPUs (AMD EPYC), summing to 4.5 min.", "Together these used 40 vCPU-hours.", "These runs were for 3 cuts of its faces together."]}}